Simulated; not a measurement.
{"formula": "As2S3", "space_group": "P2_1/c", "property": "the band gap in LAK, TASK, mTASK or HLE17, semilocal stand-ins for a hybrid", "method": {"name": "a meta-GGA made for gaps, starting from the crystal as relaxed in r²SCAN+rVV10", "program": "VASP 6.6.1", "settings": {"functional": "LAK"}, "run_in": "LAK", "in_general": "Each meta-GGA is self-consistent on the ground state's structure and magnetic order, without spin–orbit coupling. In our tests against measured gaps, mean errors for s–p semiconductors and wide-gap insulators were: TASK +0.1 and −0.5 eV, mTASK +0.4 and +0.5, LAK −0.2 and −2.4, HLE17 −0.3 and −1.7, and r²SCAN −0.6 and −2.5. All were low for oxides with empty d shells, and TASK averaged −0.7 in oxides and fluorides. VASP gives the levels, and our own scripts find the band edges. Any check in GPAW calls Libxc through a wrapper of our own for LAK and HLE17, and makes some of its PAW files afresh."}, "structure": {"cell": {"a": 4.28, "b": 9.634, "c": 12.196, "beta": 110.06}, "sites": [["As", "4e", 0.0988, 0.3074, 0.2342], ["As", "4e", 0.3759, 0.179, 0.0129], ["S", "4e", 0.0572, 0.706, 0.1224], ["S", "4e", 0.1669, 0.1027, 0.1516], ["S", "4e", 0.3868, 0.6222, 0.9006]], "relaxed_in": "r²SCAN+rVV10", "starting_structure": "a measured one from the Crystallography Open Database"}, "values": {"band_gap_in_LAK_in_eV": 2.33, "excess_of_the_least_direct_gap_over_the_band_gap_in_LAK_in_eV": 0.25}, "notes_on_the_results": {"notes": ["Band gap in LAK, by VASP, on the structure that r²SCAN+rVV10 gave: 2.33 eV, indirect, from the zone-boundary point k = (0.5, 0, 0) to a point near k = (0.07, 0.29, −0.31). The least direct gap is 2.59 eV, at a point near k = (0.02, 0, −0.24). Here k is in the reciprocal axes of the conventional cell.", "Band gap in r²SCAN+rVV10 itself, by our DFT code in the ground state: 2.08 eV, indirect, from the zone-boundary point k = (0.5, 0, 0) to a point near k = (0.07, 0.29, −0.31)."]}, "run_times": {"this_calculation": ["VASP, LAK ground state and band-edge search (20 atoms, 20 k-points): 12 min on 16 vCPUs (AMD EPYC)."]}}